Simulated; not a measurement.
{"series": "Capture at the levels of Au_Ga in wurtzite GaN", "what_changes": "the charge", "about": "These values are gathered from the members' own records, and the series may have further members that aren't given here. A pair of members is compared in the methods that have both. The methods disagree on it if two put it in opposite orders, each by more than any stated margin, and it's otherwise too close to tell if one is within that margin. Signs are counted likewise. A percentage is null where the mean size is within the margin. Agreement between methods doesn't show that they're right.", "quantities": [{"quantity": "the level above the valence band, in eV", "methods_and_checks": ["DFT, in supercells of 120 to 224 sites, with the screened hybrid HSE06, r²SCAN with 1/ε∞ of exact exchange (DD-r²SCAN), the middle-range hybrid HISS and plain r²SCAN. Each has its own band edges and its own curves, along the line between the two charges' minima. A small v is a vacancy. HSE06's levels passed their lab check, missing 55 measured ones, mostly in Si, Ge and GaN, by 0.13 eV on average (10% of the gap), while HISS's and r²SCAN's failed it. HSE06's differences within a host missed by 0.14 eV, nearly their own mean size, its only three in oxides were about 0.4 eV too shallow, and no gate oxide or silicon nitride was checked."], "members": [{"member": "(+1/0)", "HSE06": 0.83, "DD-r²SCAN": 1.08, "HISS": 1.11}, {"member": "(0/-1)", "HSE06": 1.53, "DD-r²SCAN": 1.78, "HISS": 1.8, "r²SCAN": 1.14}, {"member": "(-1/-2)", "HSE06": 2.21, "DD-r²SCAN": 2.45}]}, {"quantity": "the mean of the two charges' relaxation energies, in eV", "methods_and_checks": ["DFT, in supercells of 120 to 224 sites, with the screened hybrid HSE06, r²SCAN with 1/ε∞ of exact exchange (DD-r²SCAN), the middle-range hybrid HISS and plain r²SCAN. Each has its own band edges and its own curves, along the line between the two charges' minima. A small v is a vacancy. These missed their lab check: 20 in HSE06, mostly in GaN, were too large by 0.17 eV on average (53% of their mean), as an offset and not a factor, though changes within a host were good to 28%."], "members": [{"member": "(+1/0)", "HSE06": 0.44, "DD-r²SCAN": 0.45, "HISS": 0.47}, {"member": "(0/-1)", "HSE06": 0.45, "DD-r²SCAN": 0.45, "HISS": 0.48}, {"member": "(-1/-2)", "HSE06": 0.5, "DD-r²SCAN": 0.5}]}, {"quantity": "the classical barrier to capturing an electron, in eV, where the level is in the gap and the curves give one under 2.5", "methods_and_checks": ["DFT, in supercells of 120 to 224 sites, with the screened hybrid HSE06, r²SCAN with 1/ε∞ of exact exchange (DD-r²SCAN), the middle-range hybrid HISS and plain r²SCAN. Each has its own band edges and its own curves, along the line between the two charges' minima. A small v is a vacancy. These missed their lab check: half of 16 in HSE06 were 0.12 to 2.3 eV where the measured activation energy is under 0.09, so a high one doesn't show that the real capture is slow."], "members": [{"member": "(+1/0)", "note": "HSE06's is over 2.5. r²SCAN's rests on an extended curve."}, {"member": "(0/-1)", "note": "HSE06's, DD-r²SCAN's, HISS's and r²SCAN's rest on an extended curve."}, {"member": "(-1/-2)"}]}, {"quantity": "the classical barrier to capturing a hole, in eV, where the level is in the gap and the curves give one under 2.5", "methods_and_checks": ["DFT, in supercells of 120 to 224 sites, with the screened hybrid HSE06, r²SCAN with 1/ε∞ of exact exchange (DD-r²SCAN), the middle-range hybrid HISS and plain r²SCAN. Each has its own band edges and its own curves, along the line between the two charges' minima. A small v is a vacancy. These missed their lab check: half of 16 in HSE06 were 0.12 to 2.3 eV where the measured activation energy is under 0.09, so a high one doesn't show that the real capture is slow."], "members": [{"member": "(+1/0)", "note": "r²SCAN's rests on an extended curve.", "HSE06": 0.08, "r²SCAN": 0.0}, {"member": "(0/-1)", "note": "HSE06's, DD-r²SCAN's, HISS's and r²SCAN's rest on an extended curve."}, {"member": "(-1/-2)", "note": "HSE06's and DD-r²SCAN's rest on an extended curve."}]}]}